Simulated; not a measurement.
{"formula": "BaSr14La", "space_group": "P4/mmm", "property": "relaxed structure and formation energy", "method": {"name": "r²SCAN", "program": "dft", "known_error": "On alloys and other crystals with few anions or none in our tests, it missed measured formation enthalpies by 0.05 eV per atom and volumes by 1.5% on average. Its competing phases and elements may have used any of our builds. Put on one zero, their energies agreed within 0.13 meV per atom in nine of ten, but about one magnetic run in fifty ended in another state."}, "notes": ["A learned potential took the relaxation's first steps, and DFT finished it. No distortion of lower symmetry was looked for, except any that an order of spins or orbitals brings, so the crystal may be unstable against one.", "The hull is built from a list of measured and predicted phases of these elements, in the same method. Most of those were relaxed by a learned potential and then loosely by DFT, which in a few left the potential's cell as it was.", "The states at the Fermi level are averaged over about 0.1 eV.", "A label such as Sr1 counts that element's sites, in the structure's order.", "Our list of phases has no other structure of this formula, so none was compared."], "caution": "Some of these results are doubtful; see the notes after them.", "structure": {"cell": {"a": 9.623, "c": 9.607}, "sites": [["Ba", "1a", 0, 0, 0], ["Sr", "1b", 0, 0, 0.5], ["Sr", "1d", 0.5, 0.5, 0.5], ["Sr", "2e", 0, 0.5, 0.5], ["Sr", "2f", 0, 0.5, 0], ["Sr", "8r", 0.2566, 0.2566, 0.2489], ["La", "1c", 0.5, 0.5, 0]], "relaxed_in": "r²SCAN", "before_relaxation": {"source": "a calculated one from the Alexandria database", "space_group": "P4/mmm", "cell": {"a": 8.518, "c": 11.808}, "sites": [["Ba", "1a", 0, 0, 0], ["Sr", "1b", 0, 0, 0.5], ["Sr", "1d", 0.5, 0.5, 0.5], ["Sr", "2e", 0, 0.5, 0.5], ["Sr", "2f", 0, 0.5, 0], ["Sr", "8r", 0.2551, 0.2551, 0.2469], ["La", "1c", 0.5, 0.5, 0]]}}, "values": {"formation_energy_eV_per_atom": 0.025, "energy_above_hull_meV_per_atom": 31, "cohesive_energy_eV_per_atom": 1.92, "band_gap_eV": 0.0, "states_at_fermi_level_per_eV_per_atom": 0.84, "unenhanced_sommerfeld_coefficient_mJ_per_K2_per_mol_of_atoms": 1.99, "density_g_per_cm3": 2.81, "volume_Å3_per_atom": 55.6, "magnetic_order": "ferromagnetic", "kind_of_order_is_decided_in_this_method": false, "net_moment_μB_per_formula_unit": 0.77, "dimensions_of_bonding": 3, "is_polar": false, "nearest_neighbours_Å": {"Sr–La": 4.09, "Sr–Sr": 4.1, "Ba–Sr": 4.23}, "neighbours": {"Ba": "14 Sr (8 at 4.23, 2 at 4.80 and 4 at 4.81 Å)", "Sr1": "8 Sr at 4.24 Å and 2 Ba at 4.80 Å", "Sr2": "8 Sr at 4.10 Å and 2 La at 4.80 Å", "Sr3": "8 Sr at 4.17 Å [cube]", "Sr4": "8 Sr at 4.16 Å, 2 Ba at 4.81 Å and 2 La at 4.81 Å [2 more Sr at 4.80 Å]", "Sr5": "1 La at 4.09 Å, 12 Sr at 4.10 to 4.94 Å and 1 Ba at 4.23 Å", "La": "14 Sr (8 at 4.09, 2 at 4.80 and 4 at 4.81 Å)"}, "lowest_mixture_of_other_formulas": [{"formula": "BaSr17", "space_group": "C2/m", "share_of_atoms": 0.925, "formation_energy_eV_per_atom": -0.006, "structure_is_by_analogy": true}, {"formula": "La", "share_of_atoms": 0.062}, {"formula": "Ba13Sr2", "space_group": "P-1", "share_of_atoms": 0.013, "formation_energy_eV_per_atom": -0.022, "structure_is_from": "Alexandria"}], "energy_above_that_mixture_meV_per_atom": 31}, "notes_on_the_results": {"notes": ["The crystal's relaxation moved far from the starting structure.", "The formation energy is relative to bcc Ba, fcc Sr (ferromagnetic in r²SCAN, unlike the real metal; the moments lower that metal by about 8 meV per Sr atom) and double hcp La.", "The magnetic order is undecided, since the orders that were compared may have ended in different structures or states. DFT often gives a metal weak moments that the real one lacks, so this one's may not be real."]}, "run_times": {"relaxation_and_ground_state": ["The learned potential PET-MAD, first guess at the structure, which DFT may not use (16 atoms): 10 s on 4 vCPUs (AMD EPYC).", "r²SCAN single point, 2 runs (16 atoms): 19 s (64 k-points, light settings) and 46 s (18 k-points, spin-polarised) on 4 vCPUs (AMD EPYC).", "r²SCAN single point, 17 runs (spin-polarised, light settings): from 28 s (16 atoms, 54 k-points) to 2.8 min (64 atoms, 16 k-points) on 16 vCPUs (AMD EPYC), summing to 17 min.", "r²SCAN relaxation, 9 runs (spin-polarised): from 41 s (16 atoms, 54 k-points, 4 steps) to 26 min (32 atoms, 128 k-points, 15 steps) on 16 vCPUs (AMD EPYC), summing to 45 min.", "r²SCAN single point with band energies, 2 runs (16 atoms, 250 k-points, bands at 54 k-points, spin-polarised): 1.8 to 3.0 min each on 16 vCPUs (AMD EPYC).", "Together these used 18 vCPU-hours."]}}